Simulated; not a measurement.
{"formula": "RbK2Au3Sb2", "space_group": "R-3m", "property": "band gap", "method": {"name": "HSE06, without phonons or spin–orbit coupling, but for the values that name the coupling", "program": "dft", "known_error": "In our tests on 150 semiconductors to which it gave 1 to 4 eV, HSE06 missed the measured gap by 0.3 eV on average, and was up to about 1 eV too narrow in ionic ones."}, "notes": ["The change that spin–orbit coupling makes to the gap is from HSE06 made self-consistent with it.", "In our tests on 16 gaps under 4 eV, HSE06 with the coupling was 0.2 eV narrower than measured on average, and it can be 1 eV narrower in an ionic crystal.", "Coordinates of k are in the reciprocal axes of the conventional cell."], "values": {"band_gap_eV": 1.38, "gap_type": "indirect", "valence_top_at": "zone-boundary point k = (0, 0.5, 1)", "conduction_bottom_at": "zone-boundary point k = (0, 0, 1.5)", "least_direct_gap_eV": 1.48, "least_direct_gap_at": "zone-boundary point k = (0, 0, 1.5)", "band_gap_with_spin_orbit_eV": 1.16, "gap_type_with_spin_orbit": "direct, or nearly so", "least_direct_gap_with_spin_orbit_eV": 1.16}, "structure": {"cell": {"a": 6.213, "c": 21.608}, "sites": [["Rb", "3a", 0, 0, 0], ["K", "6c", 0, 0, 0.4205], ["Au", "9d", 0.5, 0, 0.5], ["Sb", "6c", 0, 0, 0.2586]], "relaxed_in": "r²SCAN+rVV10", "starting_structure": "a calculated one from the Open Quantum Materials Database"}, "ground_state": {"method": "r²SCAN+rVV10", "program": "dft", "energy_above_hull_meV_per_atom": 0, "band_gap_eV": 1.13, "band_gap_with_spin_orbit_eV": 0.87, "magnetic_order": "none"}, "run_times": {"this_property": ["HSE06 single point with band energies, 2 runs (8 atoms): 8 s (16 k-points, bands at 1 k-point) and 37 s (108 k-points, bands at 3 k-points) on 16 vCPUs.", "HSE06+SOC single point with band energies (8 atoms, 16 k-points, bands at 1 k-point): 67 s on 16 vCPUs (AMD EPYC).", "Together these used 30 vCPU-minutes."]}}